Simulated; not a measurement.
{"formula": "CuAsSe", "space_group": "Pbcn", "property": "relaxed structure and formation energy", "method": {"name": "r²SCAN", "program": "dft", "known_error": "On compounds other than oxides and halides in our tests, it missed measured formation enthalpies by 0.06 eV per atom and volumes by 1.6% on average. Its competing phases and elements may have used any of our builds. Put on one zero, their energies agreed within 0.13 meV per atom in nine of ten, but about one magnetic run in fifty ended in another state."}, "notes": ["The hull is built from a list of measured and predicted phases of these elements, in the same method. Most of those were relaxed by a learned potential and then loosely by DFT, which in a few left the potential's cell as it was.", "In our tests the cohesive energies of 22 transition metals missed by 0.4 eV per atom on average, and a compound carries its elements' errors in proportion.", "A label such as Cu1 counts that element's sites, in the structure's order.", "The formation energy is relative to fcc Cu, black As (not its usual form) and trigonal Se.", "r²SCAN puts Cu's and Ag's filled d levels too high, so such a compound's gap is typically 0.6 to 1.1 eV too narrow, and can close."], "caution": "Some of these results are doubtful; see the notes after them.", "values": {"formation_energy_eV_per_atom": -0.169, "energy_above_hull_meV_per_atom": 0, "cohesive_energy_eV_per_atom": 3.27, "band_gap_eV": 0.08, "gap_is_direct": true, "least_direct_gap_eV": 0.08, "density_g_per_cm3": 5.62, "volume_Å3_per_atom": 21.4, "magnetic_order": "none", "dimensions_of_bonding": 3, "is_polar": false, "nearest_neighbours_Å": {"Cu–As": 2.34, "Cu–Se": 2.39}, "neighbours": {"Cu1, Cu2 and Cu3": "1 As at 2.34 to 2.36 Å and 3 Se at 2.39 to 2.41 Å [CuAsSe₃ tetrahedron, angles 104 to 116°]", "As1, As2 and As3": "1 Cu at 2.34 to 2.36 Å, 1 Se at 2.42 to 2.43 Å and 2 As at 2.50 to 2.57 Å", "Se1, Se2 and Se3": "3 Cu at 2.39 to 2.41 Å and 1 As at 2.42 to 2.43 Å"}, "shortest_distances_of_other_pairs_Å": {"Cu–Cu": 3.76}, "lowest_mixture_of_other_formulas": [{"formula": "Cu3AsSe4", "space_group": "I-42m", "share_of_atoms": 0.516, "formation_energy_eV_per_atom": -0.194, "structure_is_from": "the Materials Project"}, {"formula": "CuAs10", "space_group": "P-1", "share_of_atoms": 0.296, "formation_energy_eV_per_atom": -0.011, "structure_is_by_analogy": true}, {"formula": "Cu3Se2", "space_group": "P-42_1m", "share_of_atoms": 0.188, "formation_energy_eV_per_atom": -0.191, "structure_is_from": "the Materials Project"}], "energy_above_that_mixture_meV_per_atom": -30}, "measured": ["Measured at an unlisted temperature: a = 11.750 Å, b = 6.790 Å and c = 19.210 Å (Whitfield, Journal of Solid State Chemistry 39, 209, 1981; COD 1528199). The relaxed volume is 0.5% larger. In the measured cell, the relaxed fractional coordinates put every atom within 0.10 Å of its measured place.", "Measured: density 5.5 g/cm³ (single crystal, measured density).", "Measured: volume 21.29 Å³/atom (diffraction)."], "structure": {"cell": {"a": 11.785, "b": 6.786, "c": 19.265}, "sites": [["Cu", "8d", 0.1674, 0.1843, 0.1396], ["Cu", "8d", 0.1684, 0.4759, 0.3056], ["Cu", "8d", 0.1699, 0.1426, 0.4714], ["As", "8d", 0.015, 0.0024, 0.684], ["As", "8d", 0.016, 0.3511, 0.8539], ["As", "8d", 0.0167, 0.3225, 0.5169], ["Se", "8d", 0.1656, 0.1434, 0.3471], ["Se", "8d", 0.1661, 0.4819, 0.6814], ["Se", "8d", 0.1665, 0.1874, 0.0152]], "relaxed_in": "r²SCAN", "before_relaxation": {"source": "a measured one from the Crystallography Open Database", "space_group": "Pbcn", "cell": {"a": 11.75, "b": 6.79, "c": 19.21}, "sites": [["Cu", "8d", 0.1657, 0.1849, 0.1402], ["Cu", "8d", 0.1685, 0.4636, 0.3035], ["Cu", "8d", 0.1735, 0.1356, 0.4693], ["As", "8d", 0.0156, 0.0108, 0.6806], ["As", "8d", 0.0168, 0.358, 0.8541], ["As", "8d", 0.0176, 0.323, 0.517], ["Se", "8d", 0.1635, 0.1299, 0.3455], ["Se", "8d", 0.1645, 0.4773, 0.6803], ["Se", "8d", 0.1646, 0.19, 0.0144]]}}, "notes_on_the_results": {"notes": ["DFT reaches this structure both by itself and after a learned potential has taken the relaxation's first steps. No distortion of lower symmetry was looked for, except any that an order of spins or orbitals brings, so the crystal may be unstable against one.", "With a gap as narrow as this crystal's, r²SCAN can put the wrong valley lowest, as it does in Ge.", "Through its 3 Se, each Cu shares corners with 6 Cu (Cu–Se–Cu 103 to 112°). That count leaves out As.", "Another structure of this formula, one from the Materials Project in space group Pnma, lies 3 meV per atom below the crystal, which counts as a tie, and has nearly the same volume.", "The relaxed crystal is itself among the listed phases, one from the Materials Project, and the Materials Project or the COD lists a sample in its space group.", "No lower state came from starting with parallel spins.", "The band gap is direct, at Γ."]}, "run_times": {"relaxation_and_ground_state": ["The learned potential PET-MAD, first guess at the structure, which DFT may not use (72 atoms): 15 s on 4 vCPUs (AMD EPYC).", "r²SCAN single point, 3 runs (72 atoms, spin-polarised): from 2.3 min (6 k-points) to 7.0 min (30 k-points, light settings) on 4 vCPUs, summing to 13 min.", "r²SCAN single point (72 atoms, 30 k-points, spin-polarised, light settings): 5 s on one H100 GPU.", "r²SCAN single point, 2 runs (72 atoms): 87 s (60 k-points) and 93 s (30 k-points, light settings) on 16 vCPUs.", "r²SCAN relaxation, 3 runs (72 atoms): from 4 s (12 k-points, 2 steps) to 7 s (30 k-points, 5 steps) on one H100 GPU, summing to 15 s.", "r²SCAN single point with band energies (72 atoms, 30 k-points, bands at 66 k-points): 8 s on one H100 GPU.", "r²SCAN single point with band energies (72 atoms, 30 k-points, bands at 4 k-points): 6.6 min on 4 vCPUs (Intel Xeon Platinum 8488C).", "Together these used 2.1 vCPU-hours and 28 s of an H100."]}}